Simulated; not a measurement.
{"formula": "Sc5Mg2Pd2Au", "space_group": "P4/mbm", "property": "plasma frequency and Fermi velocity", "method": {"name": "r²SCAN", "program": "The DFT code and BoltzTraP2 26.3.1", "known_error": "In our tests on 28 metals, its plasma frequencies missed the measured ones by 13% in the median and were mostly too high, most of all in the magnets Fe and FeSn, at 1.7 and 2.6 times the measured."}, "notes": ["BoltzTraP2 interpolated the bands from 880 irreducible k-points. The sums over the Fermi surface are at 300 K, without spin–orbit coupling. The plasma frequency is Drude's, unscreened. All electrons are taken to have one mean free path λ, which isn't calculated. Correlations that make electrons heavier are left out."], "values": {"plasma_frequency_eV": 2.75, "rms_fermi_velocity_1e5_m_per_s": 3.34, "resistivity_times_mean_free_path_1e-16_ohm_m2": 24.7, "lowest_plasma_frequency_eV": 2.39, "highest_plasma_frequency_eV": 3.37, "resistivity_times_mean_free_path_along_best_axis_1e-16_ohm_m2": 19.8, "resistivity_times_mean_free_path_along_worst_axis_1e-16_ohm_m2": 28.1}, "structure": {"cell": {"a": 11.257, "c": 3.379}, "sites": [["Sc", "2c", 0, 0.5, 0.5], ["Sc", "8j", 0.069, 0.1959, 0.5], ["Mg", "4g", 0.174, 0.674, 0], ["Pd", "4g", 0.3679, 0.8679, 0], ["Au", "2a", 0, 0, 0]], "relaxed_in": "r²SCAN", "starting_structure": "a calculated one from the Alexandria database"}, "ground_state": {"method": "r²SCAN", "program": "dft", "energy_above_hull_meV_per_atom": 43, "magnetic_order": "none"}, "notes_on_the_results": {"notes": ["The plasma frequency is 2.39 eV in the ab plane and 3.37 along c, with a root mean square of 2.75. On their own k-mesh, these sums have 0.56 states per eV and atom at the Fermi level.", "The resistivity times λ is 28.1 × 10⁻¹⁶ Ω m² in the ab plane and 19.8 along c, with a harmonic mean of 24.7."]}, "run_times": {"this_property": ["r²SCAN single point with band energies, 10 runs (20 atoms, 108 k-points): from 23 s (bands at 30 k-points) to 83 s (bands at 320 k-points) on 16 vCPUs, summing to 8.5 min.", "BoltzTraP2, band interpolation and Boltzmann transport, 5 runs (20 atoms, 14 bands): from 3 s (30 irreducible k-points) to 10 s (880 irreducible k-points) on 4 vCPUs (AMD EPYC), summing to 28 s.", "Together these used 2.3 vCPU-hours."]}}